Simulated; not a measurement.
{"formula": "Ba3IrO6", "space_group": "P4/mnc", "property": "electric field gradients and quadrupole couplings", "method": {"name": "r²SCAN", "program": "dft", "known_error": "These runs use the DFT code's usual PAW data, as the ground state did."}, "notes": ["The gradients are for atoms at rest. Vzz is the tensor's principal value of largest size. A coupling is the size of eQVzz/h, for the isotope's tabulated quadrupole moment Q (Stone, IAEA, INDC(NDS)-0833, 2021). A site's number counts its element's sites in the structure's order.", "Spin–orbit coupling is left out, which can move the gradients at and beside Ir. In our tests it moved some heavy elements' by next to nothing, and Bi's in Bi₂Se₃ by over half.", "The gradients are those of the magnetic state, whose order, uneven filling of the orbitals or slight distortion can give a site a gradient or an asymmetry that the structure's symmetry forbids. Where it makes a site's atoms differ, the largest is given. An NQR line leaves out the hyperfine field of that order, which would split it.", "The gradient at Ir depends on how its open d shell is filled, which spin–orbit coupling, left out here, can change. In our tests on four salts of Fe with nearly degenerate d orbitals, the splittings were mostly 1.6 to 3 times too large.", "The remaining notes are on the crystal's structure and ground state.", "The magnetic orders were compared without spin–orbit coupling, which is strong on Ir, and can change which is lowest.", "r²SCAN can choose the wrong magnetic order, or give one to a crystal that really has none."], "caution": "The crystal's structure or ground state is in some doubt; see the notes after the results.", "structure": {"cell": {"a": 6.134, "c": 8.931}, "sites": [["Ba", "2a", 0, 0, 0], ["Ba", "4d", 0, 0.5, 0.25], ["Ir", "2b", 0, 0, 0.5], ["O", "4e", 0, 0, 0.2821], ["O", "8h", 0.2229, 0.3521, 0]], "relaxed_in": "r²SCAN", "starting_structure": "a calculated one from the Alexandria database"}, "values": {"sites": {"Ba1": {"Vzz_1e21_V_per_m2": -0.53, "asymmetry": 0.21, "isotope": "137Ba", "quadrupole_coupling_size_MHz": 3.03, "highest_NQR_line_MHz": 1.53}, "Ba2": {"Vzz_1e21_V_per_m2": 15.7, "asymmetry": 0.66, "isotope": "137Ba", "quadrupole_coupling_size_MHz": 89.7, "highest_NQR_line_MHz": 48.0}, "Ir": {"Vzz_1e21_V_per_m2": 5.5, "asymmetry": 0.02, "Vzz_axis": "along c (towards a neighbouring O)", "isotope": "191Ir", "quadrupole_coupling_size_MHz": 108, "highest_NQR_line_MHz": 54.2}, "O1": {"Vzz_1e21_V_per_m2": 5.93, "asymmetry": 0.02, "isotope": "17O", "quadrupole_coupling_size_MHz": 3.67, "highest_NQR_line_MHz": 1.1}, "O2": {"Vzz_1e21_V_per_m2": 6.44, "asymmetry": 0.29, "isotope": "17O", "quadrupole_coupling_size_MHz": 3.99, "highest_NQR_line_MHz": 1.18}}}, "ground_state": {"method": "r²SCAN", "program": "dft", "energy_above_hull_meV_per_atom": 17, "magnetic_order": "antiferromagnetic"}, "notes_on_the_results": {"notes": ["By Löwdin's projections in the DFT code, Ir's d orbitals hold 6.51 electrons, and dxy + dx²−y² − (dxz + dyz)/2 − dz² is +0.01, with z along the axis of Vzz. These counts move charge from anions to cations, so they compare only between sites with like neighbours, and to about 0.03 electron. A positive imbalance makes Vzz more positive, but uneven p orbitals, which aren't counted, often outweigh it.", "The gradient at Ir is less sure than the known error says.", "The remaining notes are on the crystal's structure and ground state.", "The crystal lies 17 meV per atom above another structure of this formula, one from OQMD in space group C2/m.", "Without a U, the gap in r²SCAN of a compound with moments on an open d shell can be several times too narrow."]}, "run_times": {"this_property": ["r²SCAN single point with electric field gradients (40 atoms, 54 k-points, spin-polarised): 2.5 min on 4 vCPUs (Intel Xeon).", "r²SCAN single point (40 atoms, 54 k-points, spin-polarised): 36 s on 16 vCPUs (AMD EPYC).", "Together these used 20 vCPU-minutes."]}}